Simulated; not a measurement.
{"step": "AlH3(N(CH3)3)* → AlH3* + N(CH3)3*", "covered_by": "I*, 8 in the cell, or 5.7 a nm²", "face": "Al₃Ta(110)", "about": "Part of a network of reactions for the thermal atomic layer deposition of Al3Ta on itself. The slab was cut from the crystal at rev-vdW-DF2's lattice (a = 3.846, c = 8.550 Å), and is 8.1 Å thick, with its lowest 57% of atoms held and Al outermost. In rev-vdW-DF2 it had the lowest surface energy of 23 endings of 9 low-index faces that aren't polar, each in its smallest cell, at chemical potentials midway between those of the film's equilibria with its two neighbouring solids. In rev-vdW-DF2's tests of this slab with Cl, CO and an adatom, a finer k-mesh than the energies' moved an energy of adsorption by up to 0.01 eV (0.7%), a wider cell (where the site was the same) by 0.01 eV (0.6%), and more held layers by 0.04 eV (2.3%), where the percentages are of those energies' mean size.", "method": "Plane-wave PAW DFT in our DFT code. rev-vdW-DF2 made the structures and vibrations, from starts that learned potentials proposed, and r²SCAN+rVV10, optB88-vdW and RPBE are single points on those structures. optB88-vdW is close kin to rev-vdW-DF2, so their agreement shows little. RPBE has no dispersion, so it binds large fragments too weakly, to the slab and to each other. A star marks what is adsorbed. Energies are electronic, with no zero-point energy unless they say so. PET-MAD ran with D3 dispersion. The slab is Al66Ta18, with its lowest 48 atoms held, in a cell of 1.40 nm² by 27.5 Å, with a dipole correction. Its k-mesh is 2×2 shifted for structures and 3×3 for energies, which are extrapolated from a Gaussian smearing of 0.2 eV. Each energy had a search for lower electronic states. rev-vdW-DF2's also tested for a magnet, and the other methods have spin only where it found one. In a bond or a structure the slab's atoms are marked (s) and the layer's (l), and z is from the slab's highest atom under the layer alone. Atoms count as bonded within 1.22 times the sum of their covalent radii plus 0.1 Å, and hollows of different stacking aren't told apart. Wavenumbers are with the slab held still, so by the reduced mass the stretch of a bond to one of its atoms is too low, by up to about half where that atom is much the lighter. The layer is held still too, so the stretch of a heavy atom's bond to one of its light atoms can be several times too low. The layer's copies are spectators, and whatever the equation names is added to them. Every structure has that same count, which stay whole on the slab but are arranged anew, and its energy is taken against the layer alone, as its own search arranged it, which needn't be the lowest way. What is added can squeeze the spectators into the rest of a small cell, which can cost more than on a wide face at this coverage. Only a metal atom that is added, bare or in a complex, may bond to spectators, and not if one of its ligands is their like. Any other bond to one counts as another species, and so as another step. Whether such a layer would form, or last at a process's temperature, isn't tested here. Each reactant and product is at its lowest found, in a cell of its own with the whole layer. But AlH3(N(CH3)3)* was sought by landing the free molecule, so a lower form may lie behind a barrier. A path may pass through such a form, and the values still count from the given one.", "the_layer_alone_in_rev-vdW-DF2": {"copies_by_their_bonds": {"I to 2 Al": 4, "I to 2 Al and 1 Ta": 2, "I to 1 Al": 2}}, "search": "The learned potential PET-MAD began 36 scans and 80 guesses with the bonds half made, tried tops in 96 further arrangements of the spectators, and refined the lowest. DFT tried 4 of its lowest paths, and a lower one may exist. Moves between sites, of the spectators too, are taken to be faster than the step.", "known_errors": ["Against 15 barriers of small molecules on Ru, Rh, Ir and NiAl, derived from measurements (three are those of functionals that match molecular beams, one of them RPBE), the mean absolute error was 0.41 eV (46% of the mean size) in rev-vdW-DF2, 0.50 (55%) in r²SCAN+rVV10, 0.35 (39%) in optB88-vdW and 0.16 (18%) in RPBE. On average rev-vdW-DF2 put the 7 from the gas 0.56 eV (77%) too low, the 5 splittings on the surface 0.29 eV (31%) too low and the 3 recombinations 0.28 eV (22%) too high. In rev-vdW-DF2, 29 differences between them of over 0.2 eV (0.87 on average) were 58% off, and 86% had the right sign. So rev-vdW-DF2 missed our pass mark (0.2 eV and 25%, with differences under 50% off and 85% right in sign). RPBE met it. Trends between faces are barely tested. No measured case had a halogen, a precursor or a large ligand, or was on Mo or a silicide.", "In all 26 whole reactions that were checked against tabulated enthalpies (of metal halides, carbonyls and RuO₄), all four methods put the way from the gaseous precursor to the film too far uphill, by a mean 1.6 to 1.9 eV a molecule (47% to 57% of the mean size). Their spread doesn't show this error, and how it's shared among the steps is unknown.", "That check is of clean faces. Among spectators only two values were checked, water's binding among O on Ru and CO's barrier to burning among O on Rh (with 0.44 of a layer, against the measured 0.5), and the mean absolute error was 0.18 eV (20% of the mean size) in rev-vdW-DF2, 0.33 (37%) in r²SCAN+rVV10, 0.18 (21%) in optB88-vdW and 0.27 (30%) in RPBE. These are too few for a pass.", "A lower arrangement may exist. A fragment that is no step's reactant has seldom had such a start.", "Of 161 random states and tops on covered faces, a search twice as long from another seed found one lower by over 0.1 eV for 29 (18%), by 1.12 eV at most, and only a higher one for 25. It found one for 1 of the 2 that had none.", "In 14 random cases with no spin in the narrower cells, VASP's r²SCAN+rVV10 gave the saddles' heights over their two ends within 0.008 eV of this program's on average (1.0% of their mean size), and 0.04 eV at worst."], "outcome": "On the lowest proposed path DFT couldn't converge this step's saddle, so the barrier is only an estimate, which may be too high or too low. The top is no stationary point: DFT relaxed it with its reacting coordinates held where PET-MAD's path was highest, and with springs on any other bond within the adsorbate that was about to part. ", "top_above_the_reactants_eV": {"clean": {"rev-vdW-DF2": 0.57, "r²SCAN+rVV10": 0.7, "optB88-vdW": 0.55, "RPBE": 0.46}}, "top_above_the_free_molecule_eV": {"clean": {"rev-vdW-DF2": -1.03, "r²SCAN+rVV10": -1.13, "optB88-vdW": -0.98, "RPBE": -0.3}}, "entrance": "PET-MAD pressed the molecule through the layer onto the slab and lifted it off in several ways, and DFT relaxed only the highest point of the lowest one or two, with the height of its centre held and springs that keep its bonds from stretching far, which can raise it. A point whose layer then moved by over 0.8 Å is passed over, so the easiest way in may be lower. It lay 3.7 Å from the slab, and at -0.28 eV against the free molecule in rev-vdW-DF2. So no clear barrier over the gas was seen, but the potential may hide one further in. The layer moved by up to 0.6 Å in that relaxation, so a point further in may lie higher.", "in_rev-vdW-DF2": {"apart": {"AlH3(N(CH3)3)*": "Al to 2 Al; H to 1 Ta; H to 1 Al (×2); Al to a spectator's I (×2)"}, "at_the_top": {"bonds_to_the_slab_Å": {"Al1–Al(s)": [2.69, 2.87, 2.98], "Al1–Ta(s)": [2.92], "H15–Ta(s)": [1.84], "H16–Al(s)": [1.7], "H17–Al(s)": [2.01]}, "own_bonds_Å": {"C2–N6": 1.46, "N6–C7": 1.46, "N6–C11": 1.46, "Al1–H15": 1.86, "Al1–H16": 1.73, "Al1–H17": 1.7}, "bader_charge_e": -0.45, "bader_charges_e": {"Al1": 1.83, "C2": 0.33, "N6": -0.96, "C7": 0.33, "C11": 0.33}, "work_function_eV": {"the_layer_alone": 5.06, "with_it": 4.72}, "wavenumbers_cm-1": "53 58 70 84 100 105 150 155 254 276 289 297 385 414 415 428 527 572 769 819 828 1021 1025 1033 1080 1081 1168 1253 1254 1270 1322 1386 1389 1424 1426 1427 1431 1446 1447 1453 1456 1598 2825 2827 2838 2970 2971 2973 3018 3021 3022", "to_the_nearest_spectators_Å": ["Al1–I(l) 2.63", "H9–I(l) 3.04", "H14–I(l) 3.07"], "structure_Å": "Al1 0.00 0.00 1.17; C2 0.51 0.32 5.42; H3 0.57 -0.78 5.42; H4 1.49 0.72 5.14; H5 0.28 0.65 6.46; N6 -0.50 0.77 4.47; C7 -1.80 0.21 4.81; H8 -2.15 0.55 5.81; H9 -2.55 0.51 4.06; H10 -1.75 -0.89 4.82; C11 -0.55 2.23 4.45; H12 -0.87 2.65 5.43; H13 -1.26 2.58 3.68; H14 0.44 2.63 4.21; H15 1.71 -0.09 0.43; H16 0.29 1.64 1.63; H17 -1.64 0.43 1.20; Ta(s) 1.41 -0.38 -1.36; Al(s) -1.32 -0.41 -1.35; Al(s) 0.10 2.49 0.16; Al(s) 0.04 -2.68 -0.14; Al(s) -2.56 1.69 -0.06; I(l) 0.22 -2.18 2.63; I(l) -4.00 2.41 2.17; I(l) 0.97 4.86 2.17"}}, "notes": ["AlH3(N(CH3)3)* is bound differently on the clean face (Al to 4 Al and 1 Ta; H to 1 Al (×3)), so the two faces' values are of unlike states."], "doubts": ["Some of these results are doubtful; see the notes after them."], "notes_on_the_results": {"doubts": ["In rev-vdW-DF2 2 of 6 starts of AlH3(N(CH3)3)* didn't stay as they were. The lowest of those became AlH2(N(CH3)3)* + H*, 0.15 eV above the given state, which may be short-lived.", "The top, with the layer, moves an atom of the slab by about 0.81 Å, so it doesn't simply lie on the face as that was cut."]}, "run_times": ["a search for a fragment's layers with the learned potential PET-MAD (102 atoms): 1,970 s on 16 vCPUs (AMD EPYC).", "anneals by molecular dynamics, and relaxations with a learned potential, and not DFT (92 atoms): 148 s on one shared H100.", "relaxations with a learned potential, and not DFT (92 atoms): 1 s on one shared H100.", "rev-vdW-DF2 relaxation of a slab in our DFT code, 5 runs (92 atoms): 88 to 221 s each on 16 vCPUs (AMD EPYC, Intel Xeon).", "rev-vdW-DF2 single point on a slab in our DFT code, with a search for lower electronic states, 4 runs (92 to 109 atoms): 44 to 348 s each on 16 vCPUs (AMD EPYC, Intel Xeon).", "a search for a fragment's poses with the learned potential PET-MAD (101 atoms): 1,610 s on 16 vCPUs (AMD EPYC).", "a search for a step's saddles with the learned potential PET-MAD, 2 runs (101 to 109 atoms): 1,665 to 3,247 s each on 16 vCPUs (AMD EPYC, Intel Xeon).", "a search for a fragment's poses among spectators with the learned potential PET-MAD (109 atoms): 1,817 s on 16 vCPUs (Intel Xeon).", "rev-vdW-DF2 search for a saddle and its ends in our DFT code, with the learned potential PET-MAD choosing the steps (109 atoms): 1,225 s on 16 vCPUs (Intel Xeon).", "r²SCAN+rVV10 single point on a slab in our DFT code, with a search for lower electronic states, 2 runs (92 to 109 atoms): 296 to 334 s each on 16 vCPUs (Intel Xeon).", "optB88-vdW single point on a slab in our DFT code, with a search for lower electronic states, 2 runs (92 to 109 atoms): 165 to 203 s each on 16 vCPUs (Intel Xeon).", "RPBE single point on a slab in our DFT code, with a search for lower electronic states, 2 runs (92 to 109 atoms): 43 to 50 s each on 16 vCPUs (AMD EPYC).", "rev-vdW-DF2 force constants of an adsorbate by finite differences in our DFT code, 3 runs (109 atoms): 974 to 1,170 s each on 16 vCPUs (Intel Xeon)."]}